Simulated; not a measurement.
{"formula": "Li3PO4", "space_group": "Pmn2_1", "property": "point defect", "of": {"defect": "interstitial H"}, "method": {"name": "HSE06 supercell at one k-point, with the atoms held where r²SCAN left them after a search in PBEsol, and corrected for its size", "program": "VASP 6.6.1, with our DFT code for the band gap and the permittivities, and pydefect 0.10.1 for the correction", "known_error": "Hydrogen's levels were 0.09 eV from measured ones on average in eight semiconductors, though in wide gaps it came out deep where a shallow state is also seen."}, "notes": ["Charges from +1 to −1 were calculated, in a supercell of 128 atoms whose images lie 11.4 Å apart. There, at one mean-value k-point, away from Γ, VASP relaxed eleven defect structures with PBEsol, and then, with r²SCAN, the best at each charge that the defect held. A relaxation stops, often at its first step in the second functional, once it is predicted to gain under 4 meV more in the first or 8 meV in the second, and that gain is counted. One that runs out of steps may have up to 50 meV left. The size correction (after Kumagai and Oba) uses a static permittivity of 5.0 to 5.7 by axis.", "Only its likeliest places were calculated, so a lower one may have been missed. Only the nearest neighbours are listed, so longer bonds may be left out.", "The remaining notes are on the crystal's structure and ground state.", "The gap in r²SCAN is typically 20 to 30% too narrow, by our tests."], "caution": "Some of these results are doubtful; see the notes after them.", "values": {"host_band_gap_eV": 8.01, "stable_charges": [1, -1], "transition_levels": [{"charges": "+1/-1", "above_valence_band_eV": 4.9, "below_conduction_band_eV": 3.11}]}, "structure": {"cell": {"a": 6.086, "b": 5.213, "c": 4.83}, "sites": [["Li", "2a", 0, 0.1581, 0], ["Li", "4b", 0.2473, 0.3272, 0.5009], ["P", "2a", 0, 0.8254, 0.509], ["O", "2a", 0, 0.1065, 0.4072], ["O", "2a", 0, 0.8198, 0.8285], ["O", "4b", 0.2082, 0.6865, 0.4026]], "relaxed_in": "r²SCAN", "starting_structure": "a measured one from the Crystallography Open Database"}, "ground_state": {"method": "r²SCAN", "program": "our DFT code", "energy_above_hull_meV_per_atom": 0, "magnetic_order": "none"}, "notes_on_the_results": {"notes": ["VASP then ran HSE06 on three of the defect's structures and on the perfect cell, with the atoms held. Those are the states that were stable in r²SCAN or might become so, and the hybrid hasn't tested any other charge. The valence-band top is the perfect cell's highest level, moved by r²SCAN's step from its k-point to the true top, and the gap of 8.0 eV is HSE06's by our DFT code.", "As the Fermi level rises through the gap, the defect's charge goes from +1 to −1. (+1/−1) lies 4.90 eV above the valence-band top and 3.11 eV below the conduction-band bottom. It takes more than one electron at once (negative U), and there the charge 0 lies 0.41 eV higher.", "Counting from the valence-band top, the study from r²SCAN's energies, in the same gap, has (+1/−1) at 4.83 eV.", "At a charge of +1, it has 1 O at 1.05 Å. At a charge of −1, it has 1 P at 1.56 Å and 2 Li at 1.80 Å.", "HSE06 often makes so wide a gap too narrow, by a few tenths of an eV or, in the widest, by over 2 eV, so levels may lie further from one edge or both than is given, and one just inside the true gap may be missed."]}, "run_times": {"this_property": ["Our DFT code, r²SCAN single point (16 atoms, 72 k-points): 5 s on 4 vCPUs (AMD EPYC 9R45).", "Our DFT code, HSE06 single point with band energies (16 atoms, 36 k-points, bands at 4 k-points): 35 s on 16 vCPUs (AMD EPYC).", "Our DFT code, r²SCAN single point with band energies (16 atoms, 108 k-points, bands at 4 k-points): 9 s on 4 vCPUs (AMD EPYC).", "Our DFT code, r²SCAN DFPT Γ-point phonons, permittivity and Born charges with their ground state (16 atoms, 72 k-points, further k-points of its own for the field's response): 23 s on 16 vCPUs (AMD EPYC).", "pydefect, finite-size charge corrections, 13 runs: 2 to 3 s each on 4 vCPUs, summing to 27 s.", "Its runs, timed or not, include those on the perfect crystal, and the semilocal search for the defect's structures."]}}